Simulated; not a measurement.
{"formula": "Pd8SnAs2", "space_group": "C2/m", "property": "optical response and colour of a metal", "method": {"name": "r²SCAN", "program": "dft", "known_error": "In our tests on 21 metals, its reflectance near 633 nm missed the measured one by 4 percentage points in the median, but by 19 to 28 in copper, TiN and AuAl₂, and in an earlier test by 38 in VN."}, "notes": ["The spectrum is that of independent particles, without local fields or spin–orbit coupling. The free electrons' damping isn't calculated, but taken as 0.1 eV. The transitions between bands are smeared by 0.1 eV, and their lifetimes, which would smooth peaks and dips, are left out.", "A reflectance is a flat surface's at normal incidence, and the colour is that of its mirror reflection in daylight. They and ε are means over polarisations. The film is free-standing and has that mean ε, and the sunlight is AM1.5G. The sphere is far smaller than the wavelength, and a value for a range is a mean over photon energy.", "The lowest plasmon is taken as the first energy at which ε₁ rises through zero with an ε₂ under 2, or under 5 if that zero is sharp. The strongest peak of energy loss can lie far higher. Over 8 eV ε₁ often grazes zero, so the plasmon can be many eV wide, and another zero could have counted. Its energy hasn't been tested against measurement."], "caution": "The crystal's structure or ground state is in some doubt; see the notes after the results.", "values": {"unscreened_plasma_energy_of_free_electrons_eV": 4.41, "least_unscreened_plasma_energy_over_polarisations_eV": 3.89, "polarisation_of_plasmon_and_onset": "in the direction in which the crystal conducts best", "lowest_plasmon_eV": 14.42, "interband_onset_eV": null, "reflectance_percent": {"450 nm": 50, "550 nm": 55, "633 nm": 60, "650 nm": 60}, "permittivity_at_633_nm": {"ε1": -5.8, "ε2": 19}, "interband_ε2": {"0.5 eV": 58, "0.75 eV": 42, "1 eV": 34, "1.25 eV": 27, "1.5 eV": 24, "2 eV": 18, "3 eV": 10, "5 eV": 6.5}, "plasmonic_quality_−ε1/ε2_at_633_nm": 0.31, "colour_CIELAB": {"L*": 79, "a*": 1, "b*": 6, "C*": 6}, "sunlight_absorbed_by_an_opaque_piece_percent": 40, "daylight_through_a_10_nm_film_percent": 28, "width_of_hyperbolic_range_eV": 0.0, "absorption_of_a_small_sphere_in_water_um2_per_um3": {"400 to 700 nm": 20, "700 to 1350 nm": 5.3}, "mean_interband_ε2_from_800_to_2500_nm": 35}, "structure": {"cell": {"a": 14.554, "b": 4.063, "c": 6.379, "beta": 113.12}, "sites": [["Pd", "4i", 0.0946, 0, 0.4708], ["Pd", "4i", 0.1771, 0, 0.9533], ["Pd", "4i", 0.3193, 0, 0.7165], ["Pd", "4i", 0.4663, 0, 0.2397], ["Sn", "2a", 0, 0, 0], ["As", "4i", 0.3148, 0, 0.3223]], "relaxed_in": "r²SCAN", "starting_structure": "a guess, made by putting other elements into a known structure and scaling its cell"}, "ground_state": {"method": "r²SCAN", "program": "dft", "energy_above_hull_meV_per_atom": 26, "magnetic_order": "none"}, "notes_on_the_results": {"notes": ["The free electrons' plasma energy is 4.41 eV (4.8 along b, 4.5 perpendicular to the ab plane and 3.9 along a). The plasmon is given for light polarised in the direction in which the crystal conducts best. That polarisation's ε₁ first rises through zero at 3.58 eV, but with an ε₂ of 8.8 that is too damped to count as a plasmon. The lowest zero that is sharp, or has little loss, is the plasmon at 14.42 eV.", "For light polarised in the direction in which the crystal conducts best, the ε₂ of the transitions between bands is already over 1 at 0.3 eV, the lowest energy that is looked at, so no onset is given. A clear window, in which it stays under 1 just above the plasmon, is looked for only where the plasmon lies under 5 eV.", "At 633 nm, depending on the polarisation, the reflectance runs from 58 to 61%, a contrast of 2 points by the unrounded values.", "The absorption of a small sphere of it in water has no strong, clear peak between 0.5 and 5 eV, but rises to 67 μm² per μm³ by 5 eV. The sphere's plasmon needs ε₁ near −3.5 and a small ε₂.", "From 5.26 eV to 6.86 eV, ε₁ is negative for one polarisation and positive for another, and that is the widest of several such stretches. But to count as hyperbolic it has to be larger in size than ε₂ in both, and no such range is 0.05 eV wide. Within that stretch it comes nearest at 6.13 eV, where ε is −0.35 + 5.1i at 9° from a and 0.32 + 4.7i along b.", "The remaining notes are on the crystal's structure and ground state.", "Another structure of this formula, one from Alexandria in space group P-1, lies 6 meV per atom below the crystal."]}, "run_times": {"this_property": ["r²SCAN single point with independent-particle optics (11 atoms, 384 k-points, 189 bands, k·p interpolation between the k-points): 41 s on 16 vCPUs (AMD EPYC)."]}}